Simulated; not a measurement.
{"formula": "SrRhGa6", "space_group": "P4/mmm", "property": "electric field gradients and quadrupole couplings", "method": {"name": "r²SCAN", "program": "dft", "known_error": "In our tests on 74 crystals, 83 quadrupole couplings of various elements lay typically 10% from the measured ones, and within 25% four times in five, though small ones can be far off."}, "notes": ["The gradients are for atoms at rest. Vzz is the tensor's principal value of largest size. A coupling is the size of eQVzz/h, for the isotope's tabulated quadrupole moment Q (Stone, IAEA, INDC(NDS)-0833, 2021). A site's number counts its element's sites in the structure's order."], "caution": "Some of these results are doubtful; see the notes after them.", "structure": {"cell": {"a": 4.316, "c": 8.2}, "sites": [["Sr", "1a", 0, 0, 0], ["Rh", "1b", 0, 0, 0.5], ["Ga", "2h", 0.5, 0.5, 0.1511], ["Ga", "4i", 0, 0.5, 0.335]], "relaxed_in": "r²SCAN", "starting_structure": "a calculated one from the Alexandria database"}, "values": {"sites": {"Sr": {"Vzz_1e21_V_per_m2": 3.37, "asymmetry": 0.0, "isotope": "87Sr", "quadrupole_coupling_size_MHz": 24.8, "highest_NQR_line_MHz": 4.14}, "Rh": {"Vzz_1e21_V_per_m2": null}, "Ga1": {"Vzz_1e21_V_per_m2": -2.62, "asymmetry": 0.0, "Vzz_axis": "along c (towards a neighbouring Ga)", "isotope": "69Ga", "quadrupole_coupling_size_MHz": 10.8, "highest_NQR_line_MHz": 5.42}, "Ga2": {"Vzz_1e21_V_per_m2": 6.8, "asymmetry": 0.06, "Vzz_axis": "at right angles to c", "isotope": "69Ga", "quadrupole_coupling_size_MHz": 28.1, "highest_NQR_line_MHz": 14.1}}}, "ground_state": {"method": "r²SCAN", "program": "dft", "energy_above_hull_meV_per_atom": 18, "magnetic_order": "none"}, "notes_on_the_results": {"notes": ["In 10²¹ V/m², Vzz comes out as +0.3 (asymmetry 0.00) at Rh. That isn't given as a value, since it changes much with the k-points.", "By Löwdin's projections, Ga1's p orbital along the axis of Vzz holds 0.75 electrons, and the two across it 0.74 each on average; Ga2's p orbital along the axis of Vzz holds 0.56 electrons, and the two across it 0.70 each on average. These counts move charge from anions to cations, so they compare only between sites with like neighbours, and to about 0.03 electron. In our tests an imbalance of under 0.2 electron followed the gradient poorly.", "At Sr, a coarser mesh of k-points may change the gradient by up to a quarter, or by 0.04 × 10²¹ V/m² where it is small."]}, "run_times": {"this_property": ["r²SCAN single point with electric field gradients (8 atoms, 2,560 k-points): 12 s on 16 vCPUs (AMD EPYC).", "r²SCAN single point with electric field gradients (8 atoms, 1,210 k-points): 21 s on 4 vCPUs (AMD EPYC).", "r²SCAN single point (8 atoms, 576 k-points): 18 s on 4 vCPUs (AMD EPYC).", "Together these used 5.8 vCPU-minutes."]}}